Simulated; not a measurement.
{"formula": "BiGaSe3", "space_group": "Ama2", "property": "quasiparticle band gap", "method": {"name": "G₀W₀ from r²SCAN, without phonons or spin–orbit coupling, but for the values that name the coupling", "program": "dft", "known_error": "In our tests on nine simple compounds of Tl, Pb or Bi, G₀W₀ from r²SCAN was 0.3 eV too wide on average with spin–orbit coupling."}, "notes": ["For the gap with spin–orbit coupling, each band edge is moved as the coupling moves it in r²SCAN.", "The DFT code gives the quasiparticle levels, and our own scripts extrapolate them in plane waves and k-points and interpolate them onto a denser mesh of k-points.", "Coordinates of k are in the reciprocal axes of the conventional cell."], "values": {"band_gap_eV": 2.18, "gap_type": "indirect", "valence_top_at": "near k = (0.17, 0, 0)", "conduction_bottom_at": "zone-boundary point k = (0, 1, 0)", "least_direct_gap_eV": 2.25, "least_direct_gap_at": "zone-boundary point k = (0, 1, 0)", "numerical_error_eV": 0.07, "quasiparticle_weight_at_valence_top": 0.76, "quasiparticle_weight_at_conduction_bottom": 0.78, "gap_between_the_same_states_in_r²SCAN_eV": 1.57, "gap_between_the_same_states_with_bare_exchange_eV": 6.7, "band_gap_with_spin_orbit_eV": 1.84, "least_direct_gap_with_spin_orbit_eV": 1.92}, "structure": {"cell": {"a": 4.016, "b": 22.262, "c": 6.473}, "sites": [["Bi", "4b", 0.25, 0.162, 0], ["Ga", "4b", 0.25, 0.3841, 0.0516], ["Se", "4b", 0.25, 0.0681, 0.7096], ["Se", "4b", 0.25, 0.2865, 0.2119], ["Se", "4b", 0.25, 0.4114, 0.6987]], "relaxed_in": "r²SCAN+rVV10", "starting_structure": "a calculated one from the Alexandria database"}, "ground_state": {"method": "r²SCAN+rVV10", "program": "dft", "energy_above_hull_meV_per_atom": 35, "band_gap_eV": 1.55, "band_gap_with_spin_orbit_eV": 1.21, "magnetic_order": "none"}, "notes_on_the_results": {"notes": ["G₀W₀ starts from r²SCAN without rVV10, whose gap on this structure is 1.57 eV.", "On 18 k-points, with the screening and the empty bands cut off at 100 eV, G₀W₀'s gap is an unconverged 2.09 eV. Extrapolating the mesh, from 12 and 18 points, changes that by +0.01 eV. Extrapolating the basis, by runs with harder PAW files and cutoffs of up to 260 eV on a coarser mesh, and by a remainder that is fitted to higher cutoffs in small cells, changes it by +0.07 eV. An edge lies between the mesh's points, where the correction is interpolated. The numerical error is about ±0.07 eV, mostly from the basis."]}, "run_times": {"this_property": ["G₀W₀@r²SCAN quasiparticle energies with their ground state, 5 runs (10 atoms): from 18 s (4 k-points, 733 bands, 100 eV screening cutoff) to 3.9 min (18 k-points, 733 bands, 100 eV screening cutoff) on 4 vCPUs (Intel Xeon), summing to 9.7 min.", "G₀W₀@r²SCAN quasiparticle energies with their ground state (10 atoms, 4 k-points, 2,846 bands, 260 eV screening cutoff): 47 s on 16 vCPUs (AMD EPYC).", "r²SCAN+rVV10 single point with band energies, 2 runs (10 atoms, 36 k-points): 15 s (bands at 9 k-points) and 15 s (bands at 2 k-points) on 4 vCPUs (Intel Xeon).", "r²SCAN single point, 2 runs (10 atoms): 14 s (36 k-points) and 51 s (144 k-points) on 4 vCPUs (Intel Xeon).", "r²SCAN single point with band energies, 3 runs (10 atoms, 36 k-points): from 12 s (bands at 2 k-points) to 25 s (bands at 62 k-points) on 4 vCPUs, summing to 51 s.", "r²SCAN+SOC single point with band energies (10 atoms, 36 k-points, with a search for the band edges over many further k-points): 11 s on 16 vCPUs (AMD EPYC).", "Together these used 64 vCPU-minutes."]}}